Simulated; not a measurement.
{"formula": "Pb2Al2Si2O9", "space_group": "Pbcn", "property": "spin–orbit splittings at the band edges", "method": {"name": "r²SCAN with spin–orbit coupling", "program": "dft", "known_error": "In our tests on 11 semiconductors with no atom heavier than tellurium, r²SCAN's split-off energies were typically 5% under the measured ones (in Carrier and Wei, arXiv:cond-mat/0403409), while its gaps are usually too narrow, and its spin splittings have had only one test against measurement (Sakano et al., arXiv:1205.3005)."}, "notes": ["The bands, and so the gap, were made self-consistent with spin–orbit coupling, with no atom moved.", "The crystal has an inversion, which with time reversal keeps every level twofold, so no band's spins are split.", "Coordinates of k are in the reciprocal axes of the conventional cell.", "The remaining notes are on the crystal's structure and ground state.", "The gap in r²SCAN is typically 20 to 30% too narrow, by our tests.", "With spin–orbit coupling a gap in r²SCAN is usually too narrow, so it needn't be nearer the real one than the gap without."], "caution": "The crystal's structure or ground state is in some doubt; see the notes after the results.", "structure": {"cell": {"a": 6.918, "b": 10.707, "c": 9.751}, "sites": [["Pb", "8d", 0.0536, 0.3043, 0.0491], ["Al", "4a", 0, 0, 0], ["Al", "4c", 0, 0.8537, 0.25], ["Si", "8d", 0.2168, 0.4116, 0.7484], ["O", "4c", 0, 0.5235, 0.25], ["O", "8d", 0.1088, 0.1415, 0.5772], ["O", "8d", 0.152, 0.007, 0.8365], ["O", "8d", 0.1846, 0.2736, 0.8161], ["O", "8d", 0.192, 0.1058, 0.096]], "relaxed_in": "r²SCAN", "starting_structure": "a measured one from the Crystallography Open Database"}, "values": {"r²SCAN_gap_without_the_coupling_eV": 3.14, "r²SCAN_gap_with_the_coupling_eV": 2.97, "valence_top_at": "near k = (0.25, 0, 0)", "conduction_bottom_at": "Γ", "valence_spin_splitting_meV": 0, "valence_spin_splitting_coefficient_α_eV_Å": 0, "conduction_spin_splitting_meV": 0, "conduction_spin_splitting_coefficient_α_eV_Å": 0}, "ground_state": {"method": "r²SCAN", "program": "dft", "energy_above_hull_meV_per_atom": 0, "magnetic_order": "none"}, "notes_on_the_results": {"notes": ["Without the coupling, neither edge is a threefold level that lies clear of the other bands, so no split-off energy is given.", "The remaining notes are on the crystal's structure and ground state.", "The ground state's band edges weren't searched for again with spin–orbit coupling, so its gap with that may be too wide."]}, "run_times": {"this_property": ["r²SCAN+SOC single point with band energies (60 atoms, 16 k-points, with a search for the band edges over many further k-points): 54 s on 16 vCPUs (AMD EPYC)."]}}